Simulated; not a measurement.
{"material": "Re in Ru", "family": "solutes and basal stacking faults in ruthenium and titanium", "design": {"metal": "Ru", "solute": "Re"}, "subject": "A solute's effect on the basal stacking fault I₂ of an hcp metal", "method": "The DFT code: r²SCAN with PAW at 420 eV and Gaussian smearing of 0.2 eV, extrapolated to none. Periodic stacks of six basal layers of four atoms, with and without the intrinsic fault I₂, have their atoms relaxed in a fixed cell, on a mesh of 17×17×6 k-points in Ru and 15×15×6 in Ti. A solute's volume comes from the stress in a crystal of 96 atoms, which the learned potential PET-OMat (for Ru) or PET-MAD (for Ti) relaxes first. V, Cr, Mn, Fe and Co are given a starting spin. If that potential finds that a rattle lowers any stack with the solute, all four start from its rattled minima, on a coarser mesh.", "check_against_measurements": {"summary": "No measured slope was found for any hcp metal, so the checks are on others. Five solutes' slopes in Cu and Ag were off by 60% of their size, and the ratio between two pure fcc metals' faults by about 30%. A sixth slope, of Mg in Al (Kritzinger 1967), whose measured change is within its own error, was missed by 36 mJ/m² for each at.%. The one hcp metal with a measured fault, Co, came out with the wrong sign (−75 mJ/m², against 27, Korner 1983), and so isn't offered.", "properties": {"slope of the stacking-fault energy": {"bar": "unchecked", "least_change_taken_as_resolved": "20 mJ/m² per at.%"}}}, "limits": "All is at 0 K. The solute takes the place of a metal atom and lies at random, so it doesn't gather at the fault, and whether it would dissolve or precipitate isn't tested. Each solute has six images of itself two bond lengths away in its layer, with their spins parallel, and the slope is that between 0 and 4.2 at.%. A solute with spin starts from one state in each cell, and no lower one is sought.", "values": [{"property": "volume that one dissolved atom adds", "value": 1.091, "unit": "Å³"}, {"property": "stacking-fault energy of the pure metal", "value": 702.062, "unit": "mJ/m²"}, {"property": "slope of the stacking-fault energy", "value": 0.134, "unit": "mJ/m² per at.%"}], "report": "Ru is hcp here, with a = 2.704 Å, c = 4.262 Å and a bulk modulus of 339 GPa.\nIn the grain, Re (in place of one Ru, 12 neighbours at 2.64–2.71 Å and the next at 3.78) changes the volume by +1.09 Å³, or +8% of one Ru atom's. The learned potential PET-OMat relaxed that cell, and r²SCAN relaxed it further.\nAt 0 K, the intrinsic stacking fault of pure Ru costs 702.1 mJ/m². With Re as a quarter of the first, second or third layer from the fault, it costs 708.1, 693.4 or 706.4. Their mean, 702.6, stands for a random solution of 4.2 at.%, at that solution's own volume, so each at.% changes the fault's energy by +0.13 mJ/m².", "cells": [{"cell": "clean grain", "k_mesh": [5, 5, 5], "energy_eV": -565507.420461315, "stress_GPa": [[-0.1759, 0.0, -0.0], [0.0, -0.1759, -0.0], [-0.0, -0.0, -0.1115]], "total_site_moment_bohr_magnetons": 0.0, "start_made_by": "the ideal lattice", "start_angstrom": {"symbols": ["Ru", "Ru", "Ru", "Ru", "Ru", "Ru", "Ru", "Ru", "Ru", "Ru", "Ru", "Ru", "Ru", "Ru", "Ru", "Ru", "Ru", "Ru", "Ru", "Ru", "Ru", "Ru", "Ru", "Ru", "Ru", "Ru", "Ru", "Ru", "Ru", "Ru", "Ru", "Ru", "Ru", "Ru", "Ru", "Ru", "Ru", "Ru", "Ru", "Ru", "Ru", "Ru", "Ru", "Ru", "Ru", "Ru", "Ru", "Ru", "Ru", "Ru", "Ru", "Ru", "Ru", "Ru", "Ru", "Ru", "Ru", "Ru", "Ru", "Ru", "Ru", "Ru", "Ru", "Ru", "Ru", "Ru", "Ru", "Ru", "Ru", "Ru", "Ru", "Ru", "Ru", "Ru", "Ru", "Ru", "Ru", "Ru", "Ru", "Ru", "Ru", "Ru", "Ru", "Ru", "Ru", "Ru", "Ru", "Ru", "Ru", "Ru", "Ru", "Ru", "Ru", "Ru", "Ru", "Ru"], "cell": [[10.8148, 0.0, 0.0], [-5.4074, 9.365892, 0.0], [0.0, 0.0, 12.7848]], "positions": [[0.0, 0.0, 0.0], [0.0, 1.560982, 2.1308], [0.0, 0.0, 4.2616], [0.0, 1.560982, 6.3924], [0.0, 0.0, 8.5232], [0.0, 1.560982, 10.654], [-1.35185, 2.341473, 0.0], [-1.35185, 3.902455, 2.1308], [-1.35185, 2.341473, 4.2616], [-1.35185, 3.902455, 6.3924], [-1.35185, 2.341473, 8.5232], [-1.35185, 3.902455, 10.654], [-2.7037, 4.682946, 0.0], [-2.7037, 6.243928, 2.1308], [-2.7037, 4.682946, 4.2616], [-2.7037, 6.243928, 6.3924], [-2.7037, 4.682946, 8.5232], [-2.7037, 6.243928, 10.654], [-4.05555, 7.024419, 0.0], [-4.05555, 8.585401, 2.1308], [-4.05555, 7.024419, 4.2616], [-4.05555, 8.585401, 6.3924], [-4.05555, 7.024419, 8.5232], [-4.05555, 8.585401, 10.654], [2.7037, 0.0, 0.0], [2.7037, 1.560982, 2.1308], [2.7037, 0.0, 4.2616], [2.7037, 1.560982, 6.3924], [2.7037, 0.0, 8.5232], [2.7037, 1.560982, 10.654], [1.35185, 2.341473, 0.0], [1.35185, 3.902455, 2.1308], [1.35185, 2.341473, 4.2616], [1.35185, 3.902455, 6.3924], [1.35185, 2.341473, 8.5232], [1.35185, 3.902455, 10.654], [0.0, 4.682946, 0.0], [0.0, 6.243928, 2.1308], [0.0, 4.682946, 4.2616], [0.0, 6.243928, 6.3924], [0.0, 4.682946, 8.5232], [0.0, 6.243928, 10.654], [-1.35185, 7.024419, 0.0], [-1.35185, 8.585401, 2.1308], [-1.35185, 7.024419, 4.2616], [-1.35185, 8.585401, 6.3924], [-1.35185, 7.024419, 8.5232], [-1.35185, 8.585401, 10.654], [5.4074, 0.0, 0.0], [5.4074, 1.560982, 2.1308], [5.4074, 0.0, 4.2616], [5.4074, 1.560982, 6.3924], [5.4074, 0.0, 8.5232], [5.4074, 1.560982, 10.654], [4.05555, 2.341473, 0.0], [4.05555, 3.902455, 2.1308], [4.05555, 2.341473, 4.2616], [4.05555, 3.902455, 6.3924], [4.05555, 2.341473, 8.5232], [4.05555, 3.902455, 10.654], [2.7037, 4.682946, 0.0], [2.7037, 6.243928, 2.1308], [2.7037, 4.682946, 4.2616], [2.7037, 6.243928, 6.3924], [2.7037, 4.682946, 8.5232], [2.7037, 6.243928, 10.654], [1.35185, 7.024419, 0.0], [1.35185, 8.585401, 2.1308], [1.35185, 7.024419, 4.2616], [1.35185, 8.585401, 6.3924], [1.35185, 7.024419, 8.5232], [1.35185, 8.585401, 10.654], [8.1111, 0.0, 0.0], [8.1111, 1.560982, 2.1308], [8.1111, 0.0, 4.2616], [8.1111, 1.560982, 6.3924], [8.1111, 0.0, 8.5232], [8.1111, 1.560982, 10.654], [6.75925, 2.341473, 0.0], [6.75925, 3.902455, 2.1308], [6.75925, 2.341473, 4.2616], [6.75925, 3.902455, 6.3924], [6.75925, 2.341473, 8.5232], [6.75925, 3.902455, 10.654], [5.4074, 4.682946, 0.0], [5.4074, 6.243928, 2.1308], [5.4074, 4.682946, 4.2616], [5.4074, 6.243928, 6.3924], [5.4074, 4.682946, 8.5232], [5.4074, 6.243928, 10.654], [4.05555, 7.024419, 0.0], [4.05555, 8.585401, 2.1308], [4.05555, 7.024419, 4.2616], [4.05555, 8.585401, 6.3924], [4.05555, 7.024419, 8.5232], [4.05555, 8.585401, 10.654]]}, "relaxed_by_dft_angstrom": {"symbols": ["Ru", "Ru", "Ru", "Ru", "Ru", "Ru", "Ru", "Ru", "Ru", "Ru", "Ru", "Ru", "Ru", "Ru", "Ru", "Ru", "Ru", "Ru", "Ru", "Ru", "Ru", "Ru", "Ru", "Ru", "Ru", "Ru", "Ru", "Ru", "Ru", "Ru", "Ru", "Ru", "Ru", "Ru", "Ru", "Ru", "Ru", "Ru", "Ru", "Ru", "Ru", "Ru", "Ru", "Ru", "Ru", "Ru", "Ru", "Ru", "Ru", "Ru", "Ru", "Ru", "Ru", "Ru", "Ru", "Ru", "Ru", "Ru", "Ru", "Ru", "Ru", "Ru", "Ru", "Ru", "Ru", "Ru", "Ru", "Ru", "Ru", "Ru", "Ru", "Ru", "Ru", "Ru", "Ru", "Ru", "Ru", "Ru", "Ru", "Ru", "Ru", "Ru", "Ru", "Ru", "Ru", "Ru", "Ru", "Ru", "Ru", "Ru", "Ru", "Ru", "Ru", "Ru", "Ru", "Ru"], "cell": [[10.8148, 0.0, 0.0], [-5.4074, 9.365892, 0.0], [0.0, 0.0, 12.7848]], "positions": [[-0.0, -0.0, -0.0], [0.0, 1.560982, 2.1308], [-0.0, -0.0, 4.2616], [0.0, 1.560982, 6.3924], [-0.0, -0.0, 8.5232], [0.0, 1.560982, 10.654], [-1.35185, 2.341473, -0.0], [-1.35185, 3.902455, 2.1308], [-1.35185, 2.341473, 4.2616], [-1.35185, 3.902455, 6.3924], [-1.35185, 2.341473, 8.5232], [-1.35185, 3.902455, 10.654], [-2.7037, 4.682946, -0.0], [-2.7037, 6.243928, 2.1308], [-2.7037, 4.682946, 4.2616], [-2.7037, 6.243928, 6.3924], [-2.7037, 4.682946, 8.5232], [-2.7037, 6.243928, 10.654], [-4.05555, 7.024419, -0.0], [-4.05555, 8.585401, 2.1308], [-4.05555, 7.024419, 4.2616], [-4.05555, 8.585401, 6.3924], [-4.05555, 7.024419, 8.5232], [-4.05555, 8.585401, 10.654], [2.7037, -0.0, -0.0], [2.7037, 1.560982, 2.1308], [2.7037, -0.0, 4.2616], [2.7037, 1.560982, 6.3924], [2.7037, -0.0, 8.5232], [2.7037, 1.560982, 10.654], [1.35185, 2.341473, -0.0], [1.35185, 3.902455, 2.1308], [1.35185, 2.341473, 4.2616], [1.35185, 3.902455, 6.3924], [1.35185, 2.341473, 8.5232], [1.35185, 3.902455, 10.654], [-0.0, 4.682946, -0.0], [0.0, 6.243928, 2.1308], [-0.0, 4.682946, 4.2616], [0.0, 6.243928, 6.3924], [-0.0, 4.682946, 8.5232], [0.0, 6.243928, 10.654], [-1.35185, 7.024419, -0.0], [-1.35185, 8.585401, 2.1308], [-1.35185, 7.024419, 4.2616], [-1.35185, 8.585401, 6.3924], [-1.35185, 7.024419, 8.5232], [-1.35185, 8.585401, 10.654], [5.4074, -0.0, -0.0], [5.4074, 1.560982, 2.1308], [5.4074, -0.0, 4.2616], [5.4074, 1.560982, 6.3924], [5.4074, -0.0, 8.5232], [5.4074, 1.560982, 10.654], [4.05555, 2.341473, -0.0], [4.05555, 3.902455, 2.1308], [4.05555, 2.341473, 4.2616], [4.05555, 3.902455, 6.3924], [4.05555, 2.341473, 8.5232], [4.05555, 3.902455, 10.654], [2.7037, 4.682946, -0.0], [2.7037, 6.243928, 2.1308], [2.7037, 4.682946, 4.2616], [2.7037, 6.243928, 6.3924], [2.7037, 4.682946, 8.5232], [2.7037, 6.243928, 10.654], [1.35185, 7.024419, -0.0], [1.35185, 8.585401, 2.1308], [1.35185, 7.024419, 4.2616], [1.35185, 8.585401, 6.3924], [1.35185, 7.024419, 8.5232], [1.35185, 8.585401, 10.654], [8.1111, -0.0, -0.0], [8.1111, 1.560982, 2.1308], [8.1111, -0.0, 4.2616], [8.1111, 1.560982, 6.3924], [8.1111, -0.0, 8.5232], [8.1111, 1.560982, 10.654], [6.75925, 2.341473, -0.0], [6.75925, 3.902455, 2.1308], [6.75925, 2.341473, 4.2616], [6.75925, 3.902455, 6.3924], [6.75925, 2.341473, 8.5232], [6.75925, 3.902455, 10.654], [5.4074, 4.682946, -0.0], [5.4074, 6.243928, 2.1308], [5.4074, 4.682946, 4.2616], [5.4074, 6.243928, 6.3924], [5.4074, 4.682946, 8.5232], [5.4074, 6.243928, 10.654], [4.05555, 7.024419, -0.0], [4.05555, 8.585401, 2.1308], [4.05555, 7.024419, 4.2616], [4.05555, 8.585401, 6.3924], [4.05555, 7.024419, 8.5232], [4.05555, 8.585401, 10.654]]}}, {"cell": "grain with one Re", "site": "in place of one Ru, 12 neighbours at 2.64–2.71 Å and the next at 3.78", "energy_from_the_grain_eV": 0.0, "k_mesh": [5, 5, 5], "energy_eV": -570497.8379149672, "stress_GPa": [[-0.4469, -0.0, -0.0], [-0.0, -0.4469, -0.0], [-0.0, -0.0, -0.4259]], "total_site_moment_bohr_magnetons": 0.0, "start_made_by": "relaxation in the learned potential PET-OMat", "start_angstrom": {"symbols": ["Re", "Ru", "Ru", "Ru", "Ru", "Ru", "Ru", "Ru", "Ru", "Ru", "Ru", "Ru", "Ru", "Ru", "Ru", "Ru", "Ru", "Ru", "Ru", "Ru", "Ru", "Ru", "Ru", "Ru", "Ru", "Ru", "Ru", "Ru", "Ru", "Ru", "Ru", "Ru", "Ru", "Ru", "Ru", "Ru", "Ru", "Ru", "Ru", "Ru", "Ru", "Ru", "Ru", "Ru", "Ru", "Ru", "Ru", "Ru", "Ru", "Ru", "Ru", "Ru", "Ru", "Ru", "Ru", "Ru", "Ru", "Ru", "Ru", "Ru", "Ru", "Ru", "Ru", "Ru", "Ru", "Ru", "Ru", "Ru", "Ru", "Ru", "Ru", "Ru", "Ru", "Ru", "Ru", "Ru", "Ru", "Ru", "Ru", "Ru", "Ru", "Ru", "Ru", "Ru", "Ru", "Ru", "Ru", "Ru", "Ru", "Ru", "Ru", "Ru", "Ru", "Ru", "Ru", "Ru"], "cell": [[10.8148, 0.0, 0.0], [-5.4074, 9.365892, 0.0], [0.0, 0.0, 12.7848]], "positions": [[0.000944, 0.003896, 0.004883], [0.000944, 1.568941, 2.136352], [0.000944, 0.003896, 4.26192], [0.000944, 1.563107, 6.397283], [0.000944, 0.003896, 8.532646], [0.000944, 1.568941, 10.658214], [-1.357865, 2.345737, 0.004883], [-1.350819, 3.905364, 2.136817], [-1.352879, 2.345822, 4.271051], [-1.351186, 3.907554, 6.397283], [-1.352879, 2.345822, 8.523515], [-1.350819, 3.905364, 10.657749], [-2.702119, 4.68721, 0.004883], [-2.703567, 6.248393, 2.136817], [-2.702662, 4.686897, 4.26591], [-2.701854, 6.24698, 6.397283], [-2.702662, 4.686897, 8.528656], [-2.703567, 6.248393, 10.657749], [-4.057767, 7.022105, 0.004883], [-4.051087, 8.587266, 2.136352], [-4.055201, 7.02638, 4.271051], [-4.05614, 8.590183, 6.397283], [-4.055201, 7.02638, 8.523515], [-4.051087, 8.587266, 10.658214], [2.708442, 0.00974, 0.004883], [2.706588, 1.566001, 2.139882], [2.706022, 0.005379, 4.271051], [2.70506, 1.565119, 6.397283], [2.706022, 0.005379, 8.523515], [2.706588, 1.566001, 10.654684], [1.359754, 2.345737, 0.004883], [1.352707, 3.905364, 2.136817], [1.354767, 2.345822, 4.271051], [1.353075, 3.907554, 6.397283], [1.354767, 2.345822, 8.523515], [1.352707, 3.905364, 10.657749], [0.000944, 4.685338, 0.004883], [0.000944, 6.247824, 2.13489], [0.000944, 4.6872, 4.267454], [0.000944, 6.247824, 6.397283], [0.000944, 4.6872, 8.527112], [0.000944, 6.247824, 10.659676], [-1.352209, 7.029068, 0.004883], [-1.351804, 8.589716, 2.136817], [-1.350596, 7.028137, 4.267454], [-1.349724, 8.588939, 6.397283], [-1.350596, 7.028137, 8.527112], [-1.351804, 8.589716, 10.657749], [5.408344, 0.003161, 0.004883], [5.408344, 1.564996, 2.135111], [5.408344, 0.003787, 4.26591], [5.408344, 1.564738, 6.397283], [5.408344, 0.003787, 8.528656], [5.408344, 1.564996, 10.659455], [4.054972, 2.34449, 0.004883], [4.056596, 3.906292, 2.135111], [4.057279, 2.345823, 4.267122], [4.056373, 3.906421, 6.397283], [4.057279, 2.345823, 8.527444], [4.056596, 3.906292, 10.659455], [2.704007, 4.68721, 0.004883], [2.705456, 6.248393, 2.136817], [2.70455, 4.686897, 4.26591], [2.703742, 6.24698, 6.397283], [2.70455, 4.686897, 8.528656], [2.705456, 6.248393, 10.657749], [1.354097, 7.029068, 0.004883], [1.353693, 8.589716, 2.136817], [1.352485, 7.028137, 4.267454], [1.351612, 8.588939, 6.397283], [1.352485, 7.028137, 8.527112], [1.353693, 8.589716, 10.657749], [8.108246, 0.00974, 0.004883], [8.1101, 1.566001, 2.139882], [8.110666, 0.005379, 4.271051], [8.111628, 1.565119, 6.397283], [8.110666, 0.005379, 8.523515], [8.1101, 1.566001, 10.654684], [6.761716, 2.34449, 0.004883], [6.760092, 3.906292, 2.135111], [6.759409, 2.345823, 4.267122], [6.760316, 3.906421, 6.397283], [6.759409, 2.345823, 8.527444], [6.760092, 3.906292, 10.659455], [5.408344, 4.6886, 0.004883], [5.408344, 6.245579, 2.139882], [5.408344, 4.685936, 4.267122], [5.408344, 6.247344, 6.397283], [5.408344, 4.685936, 8.527444], [5.408344, 6.245579, 10.654684], [4.059656, 7.022105, 0.004883], [4.052975, 8.587266, 2.136352], [4.057089, 7.02638, 4.271051], [4.058029, 8.590183, 6.397283], [4.057089, 7.02638, 8.523515], [4.052975, 8.587266, 10.658214]]}, "relaxed_by_dft_angstrom": {"symbols": ["Re", "Ru", "Ru", "Ru", "Ru", "Ru", "Ru", "Ru", "Ru", "Ru", "Ru", "Ru", "Ru", "Ru", "Ru", "Ru", "Ru", "Ru", "Ru", "Ru", "Ru", "Ru", "Ru", "Ru", "Ru", "Ru", "Ru", "Ru", "Ru", "Ru", "Ru", "Ru", "Ru", "Ru", "Ru", "Ru", "Ru", "Ru", "Ru", "Ru", "Ru", "Ru", "Ru", "Ru", "Ru", "Ru", "Ru", "Ru", "Ru", "Ru", "Ru", "Ru", "Ru", "Ru", "Ru", "Ru", "Ru", "Ru", "Ru", "Ru", "Ru", "Ru", "Ru", "Ru", "Ru", "Ru", "Ru", "Ru", "Ru", "Ru", "Ru", "Ru", "Ru", "Ru", "Ru", "Ru", "Ru", "Ru", "Ru", "Ru", "Ru", "Ru", "Ru", "Ru", "Ru", "Ru", "Ru", "Ru", "Ru", "Ru", "Ru", "Ru", "Ru", "Ru", "Ru", "Ru"], "cell": [[10.8148, 0.0, 0.0], [-5.4074, 9.365892, 0.0], [0.0, 0.0, 12.7848]], "positions": [[0.000944, 0.003896, 0.004883], [0.000944, 1.568321, 2.132984], [0.000944, 0.003896, 4.263115], [0.000944, 1.564619, 6.397283], [0.000944, 0.003896, 8.531451], [0.000944, 1.568321, 10.661582], [-1.358426, 2.346301, 0.004883], [-1.350417, 3.905373, 2.13706], [-1.354524, 2.344687, 4.270815], [-1.351322, 3.907803, 6.397283], [-1.354524, 2.344687, 8.523751], [-1.350417, 3.905373, 10.657506], [-2.701776, 4.687408, 0.004883], [-2.703359, 6.248737, 2.13706], [-2.702779, 4.686829, 4.267222], [-2.701706, 6.246738, 6.397283], [-2.702779, 4.686829, 8.527344], [-2.703359, 6.248737, 10.657506], [-4.057559, 7.021337, 0.004883], [-4.051624, 8.587576, 2.132984], [-4.057006, 7.025523, 4.270815], [-4.05483, 8.589427, 6.397283], [-4.057006, 7.025523, 8.523751], [-4.051624, 8.587576, 10.661582], [2.709211, 0.009943, 0.004883], [2.705114, 1.56515, 2.138088], [2.705862, 0.007371, 4.270815], [2.704443, 1.564762, 6.397283], [2.705862, 0.007371, 8.523751], [2.705114, 1.56515, 10.656478], [1.360314, 2.346301, 0.004883], [1.352305, 3.905373, 2.13706], [1.356412, 2.344687, 4.270815], [1.35321, 3.907803, 6.397283], [1.356412, 2.344687, 8.523751], [1.352305, 3.905373, 10.657506], [0.000944, 4.685536, 0.004883], [0.000944, 6.247824, 2.134579], [0.000944, 4.687441, 4.26701], [0.000944, 6.247824, 6.397283], [0.000944, 4.687441, 8.527556], [0.000944, 6.247824, 10.659987], [-1.352037, 7.028969, 0.004883], [-1.351997, 8.589363, 2.13706], [-1.350388, 7.028016, 4.26701], [-1.34944, 8.588931, 6.397283], [-1.350388, 7.028016, 8.527556], [-1.351997, 8.589363, 10.657506], [5.408344, 0.002765, 0.004883], [5.408344, 1.564368, 2.134688], [5.408344, 0.003923, 4.267222], [5.408344, 1.565058, 6.397283], [5.408344, 0.003923, 8.527344], [5.408344, 1.564368, 10.659878], [4.054683, 2.344324, 0.004883], [4.056052, 3.906606, 2.134688], [4.057084, 2.34571, 4.266184], [4.056649, 3.906262, 6.397283], [4.057084, 2.34571, 8.528382], [4.056052, 3.906606, 10.659878], [2.703664, 4.687408, 0.004883], [2.705247, 6.248737, 2.13706], [2.704667, 4.686829, 4.267222], [2.703595, 6.246738, 6.397283], [2.704667, 4.686829, 8.527344], [2.705247, 6.248737, 10.657506], [1.353926, 7.028969, 0.004883], [1.353886, 8.589363, 2.13706], [1.352276, 7.028016, 4.26701], [1.351329, 8.588931, 6.397283], [1.352276, 7.028016, 8.527556], [1.353886, 8.589363, 10.657506], [8.107477, 0.009943, 0.004883], [8.111574, 1.56515, 2.138088], [8.110826, 0.007371, 4.270815], [8.112245, 1.564762, 6.397283], [8.110826, 0.007371, 8.523751], [8.111574, 1.56515, 10.656478], [6.762005, 2.344324, 0.004883], [6.760636, 3.906606, 2.134688], [6.759604, 2.34571, 4.266184], [6.760039, 3.906262, 6.397283], [6.759604, 2.34571, 8.528382], [6.760636, 3.906606, 10.659878], [5.408344, 4.688933, 0.004883], [5.408344, 6.247282, 2.138088], [5.408344, 4.686161, 4.266184], [5.408344, 6.248056, 6.397283], [5.408344, 4.686161, 8.528382], [5.408344, 6.247282, 10.656478], [4.059447, 7.021337, 0.004883], [4.053512, 8.587576, 2.132984], [4.058894, 7.025523, 4.270815], [4.056718, 8.589427, 6.397283], [4.058894, 7.025523, 8.523751], [4.053512, 8.587576, 10.661582]]}}, {"cell": "close-packed stack, pure, with no fault", "k_mesh": [17, 17, 6], "energy_eV": -141376.86864928063, "stress_GPa": [[-0.0061, -0.0, -0.0], [-0.0, -0.0061, 0.0], [-0.0, 0.0, -0.0593]], "total_site_moment_bohr_magnetons": 0.0, "start_made_by": "the ideal lattice", "start_angstrom": {"symbols": ["Ru", "Ru", "Ru", "Ru", "Ru", "Ru", "Ru", "Ru", "Ru", "Ru", "Ru", "Ru", "Ru", "Ru", "Ru", "Ru", "Ru", "Ru", "Ru", "Ru", "Ru", "Ru", "Ru", "Ru"], "cell": [[5.408, 0.0, 0.0], [2.704, 4.683465, 0.0], [0.0, 0.0, 12.786]], "positions": [[0.0, 0.0, 0.0], [6.76, 3.902888, 2.131], [1.352, 2.341733, 0.0], [5.408, 1.561155, 2.131], [2.704, 0.0, 0.0], [4.056, 3.902888, 2.131], [4.056, 2.341733, 0.0], [2.704, 1.561155, 2.131], [0.0, 0.0, 4.262], [6.76, 3.902888, 6.393], [1.352, 2.341733, 4.262], [5.408, 1.561155, 6.393], [2.704, 0.0, 4.262], [4.056, 3.902888, 6.393], [4.056, 2.341733, 4.262], [2.704, 1.561155, 6.393], [0.0, 0.0, 8.524], [6.76, 3.902888, 10.655], [1.352, 2.341733, 8.524], [5.408, 1.561155, 10.655], [2.704, 0.0, 8.524], [4.056, 3.902888, 10.655], [4.056, 2.341733, 8.524], [2.704, 1.561155, 10.655]]}, "relaxed_by_dft_angstrom": {"symbols": ["Ru", "Ru", "Ru", "Ru", "Ru", "Ru", "Ru", "Ru", "Ru", "Ru", "Ru", "Ru", "Ru", "Ru", "Ru", "Ru", "Ru", "Ru", "Ru", "Ru", "Ru", "Ru", "Ru", "Ru"], "cell": [[5.408, 0.0, 0.0], [2.704, 4.683465, 0.0], [0.0, 0.0, 12.786]], "positions": [[-0.0, 0.0, -0.0], [6.76, 3.902888, 2.131], [1.352, 2.341733, -0.0], [5.408, 1.561155, 2.131], [2.704, 0.0, -0.0], [4.056, 3.902888, 2.131], [4.056, 2.341733, -0.0], [2.704, 1.561155, 2.131], [-0.0, 0.0, 4.262], [6.76, 3.902888, 6.393], [1.352, 2.341733, 4.262], [5.408, 1.561155, 6.393], [2.704, 0.0, 4.262], [4.056, 3.902888, 6.393], [4.056, 2.341733, 4.262], [2.704, 1.561155, 6.393], [-0.0, 0.0, 8.524], [6.76, 3.902888, 10.655], [1.352, 2.341733, 8.524], [5.408, 1.561155, 10.655], [2.704, 0.0, 8.524], [4.056, 3.902888, 10.655], [4.056, 2.341733, 8.524], [2.704, 1.561155, 10.655]]}}, {"cell": "close-packed stack, pure, with a fault", "k_mesh": [17, 17, 6], "energy_eV": -141375.7587891387, "stress_GPa": [[0.8181, -0.0008, 0.0001], [-0.0008, 0.8171, -0.0001], [0.0001, -0.0001, -4.6224]], "total_site_moment_bohr_magnetons": 0.0, "start_made_by": "the ideal lattice", "start_angstrom": {"symbols": ["Ru", "Ru", "Ru", "Ru", "Ru", "Ru", "Ru", "Ru", "Ru", "Ru", "Ru", "Ru", "Ru", "Ru", "Ru", "Ru", "Ru", "Ru", "Ru", "Ru", "Ru", "Ru", "Ru", "Ru"], "cell": [[5.408, 0.0, 0.0], [2.704, 4.683465, 0.0], [-1.352, 0.780578, 12.786]], "positions": [[0.0, 0.0, 0.0], [6.76, 3.902888, 2.131], [1.352, 2.341733, 0.0], [5.408, 1.561155, 2.131], [2.704, 0.0, 0.0], [4.056, 3.902888, 2.131], [4.056, 2.341733, 0.0], [2.704, 1.561155, 2.131], [2.704, 4.683465, 4.262], [1.352, 3.902888, 6.393], [1.352, 2.341733, 4.262], [0.0, 1.561155, 6.393], [5.408, 4.683465, 4.262], [4.056, 3.902888, 6.393], [4.056, 2.341733, 4.262], [2.704, 1.561155, 6.393], [2.704, 4.683465, 8.524], [1.352, 3.902888, 10.655], [1.352, 2.341733, 8.524], [0.0, 1.561155, 10.655], [5.408, 4.683465, 8.524], [4.056, 3.902888, 10.655], [4.056, 2.341733, 8.524], [2.704, 1.561155, 10.655]]}, "relaxed_by_dft_angstrom": {"symbols": ["Ru", "Ru", "Ru", "Ru", "Ru", "Ru", "Ru", "Ru", "Ru", "Ru", "Ru", "Ru", "Ru", "Ru", "Ru", "Ru", "Ru", "Ru", "Ru", "Ru", "Ru", "Ru", "Ru", "Ru"], "cell": [[5.408, 0.0, 0.0], [2.704, 4.683465, 0.0], [-1.352, 0.780578, 12.786]], "positions": [[3.4e-05, -2e-05, 0.042559], [6.760016, 3.902878, 2.158645], [1.352034, 2.341713, 0.042559], [5.408016, 1.561146, 2.158645], [2.704034, -2e-05, 0.042559], [4.056016, 3.902878, 2.158645], [4.056034, 2.341713, 0.042559], [2.704016, 1.561146, 2.158645], [2.704011, 4.683459, 4.260442], [1.351989, 3.902894, 6.394558], [1.352011, 2.341726, 4.260442], [-1.1e-05, 1.561162, 6.394558], [5.408011, 4.683459, 4.260442], [4.055989, 3.902894, 6.394558], [4.056011, 2.341726, 4.260442], [2.703989, 1.561162, 6.394558], [2.703984, 4.683475, 8.496355], [1.351966, 3.902908, 10.612441], [1.351984, 2.341742, 8.496355], [-3.4e-05, 1.561175, 10.612441], [5.407984, 4.683475, 8.496355], [4.055966, 3.902908, 10.612441], [4.055984, 2.341742, 8.496355], [2.703966, 1.561175, 10.612441]]}}, {"cell": "close-packed stack, one Re, with no fault", "k_mesh": [17, 17, 6], "energy_eV": -146367.2846168613, "stress_GPa": [[-0.0363, -0.0, -0.0], [-0.0, -0.0363, -0.0], [-0.0, -0.0, -0.2538]], "total_site_moment_bohr_magnetons": 0.0, "start_made_by": "the ideal lattice", "start_angstrom": {"symbols": ["Re", "Ru", "Ru", "Ru", "Ru", "Ru", "Ru", "Ru", "Ru", "Ru", "Ru", "Ru", "Ru", "Ru", "Ru", "Ru", "Ru", "Ru", "Ru", "Ru", "Ru", "Ru", "Ru", "Ru"], "cell": [[5.414, 0.0, 0.0], [2.707, 4.688662, 0.0], [0.0, 0.0, 12.798]], "positions": [[0.0, 0.0, 0.0], [6.7675, 3.907218, 2.133], [1.3535, 2.344331, 0.0], [5.414, 1.562887, 2.133], [2.707, 0.0, 0.0], [4.0605, 3.907218, 2.133], [4.0605, 2.344331, 0.0], [2.707, 1.562887, 2.133], [0.0, 0.0, 4.266], [6.7675, 3.907218, 6.399], [1.3535, 2.344331, 4.266], [5.414, 1.562887, 6.399], [2.707, 0.0, 4.266], [4.0605, 3.907218, 6.399], [4.0605, 2.344331, 4.266], [2.707, 1.562887, 6.399], [0.0, 0.0, 8.532], [6.7675, 3.907218, 10.665], [1.3535, 2.344331, 8.532], [5.414, 1.562887, 10.665], [2.707, 0.0, 8.532], [4.0605, 3.907218, 10.665], [4.0605, 2.344331, 8.532], [2.707, 1.562887, 10.665]]}, "relaxed_by_dft_angstrom": {"symbols": ["Re", "Ru", "Ru", "Ru", "Ru", "Ru", "Ru", "Ru", "Ru", "Ru", "Ru", "Ru", "Ru", "Ru", "Ru", "Ru", "Ru", "Ru", "Ru", "Ru", "Ru", "Ru", "Ru", "Ru"], "cell": [[5.414, 0.0, 0.0], [2.707, 4.688662, 0.0], [0.0, 0.0, 12.798]], "positions": [[-0.0, -0.0, -0.0], [6.763612, 3.904974, 2.13341], [1.364663, 2.337886, -0.0], [5.414, 1.567376, 2.13341], [2.707, 0.01289, -0.0], [4.064388, 3.904974, 2.13341], [4.049337, 2.337886, -0.0], [2.707, 1.562887, 2.141096], [-0.0, -0.0, 4.26551], [6.76938, 3.908304, 6.399], [1.358931, 2.341195, 4.275964], [5.414, 1.560716, 6.399], [2.707, 0.006271, 4.275964], [4.05862, 3.908304, 6.399], [4.055069, 2.341195, 4.275964], [2.707, 1.562887, 6.399], [-0.0, -0.0, 8.53249], [6.763612, 3.904974, 10.66459], [1.358931, 2.341195, 8.522036], [5.414, 1.567376, 10.66459], [2.707, 0.006271, 8.522036], [4.064388, 3.904974, 10.66459], [4.055069, 2.341195, 8.522036], [2.707, 1.562887, 10.656904]]}}, {"cell": "close-packed stack, one Re in layer 1 from a fault", "k_mesh": [17, 17, 6], "energy_eV": -146366.16270524857, "stress_GPa": [[0.8027, 0.0026, 0.0012], [0.0026, 0.8057, -0.0007], [0.0012, -0.0007, -4.6031]], "total_site_moment_bohr_magnetons": 0.0, "start_made_by": "the ideal lattice", "start_angstrom": {"symbols": ["Re", "Ru", "Ru", "Ru", "Ru", "Ru", "Ru", "Ru", "Ru", "Ru", "Ru", "Ru", "Ru", "Ru", "Ru", "Ru", "Ru", "Ru", "Ru", "Ru", "Ru", "Ru", "Ru", "Ru"], "cell": [[5.414, 0.0, 0.0], [2.707, 4.688662, 0.0], [-1.3535, 0.781444, 12.798]], "positions": [[0.0, 0.0, 0.0], [6.7675, 3.907218, 2.133], [1.3535, 2.344331, 0.0], [5.414, 1.562887, 2.133], [2.707, 0.0, 0.0], [4.0605, 3.907218, 2.133], [4.0605, 2.344331, 0.0], [2.707, 1.562887, 2.133], [2.707, 4.688662, 4.266], [1.3535, 3.907218, 6.399], [1.3535, 2.344331, 4.266], [-0.0, 1.562887, 6.399], [5.414, 4.688662, 4.266], [4.0605, 3.907218, 6.399], [4.0605, 2.344331, 4.266], [2.707, 1.562887, 6.399], [2.707, 4.688662, 8.532], [1.3535, 3.907218, 10.665], [1.3535, 2.344331, 8.532], [-0.0, 1.562887, 10.665], [5.414, 4.688662, 8.532], [4.0605, 3.907218, 10.665], [4.0605, 2.344331, 8.532], [2.707, 1.562887, 10.665]]}, "relaxed_by_dft_angstrom": {"symbols": ["Re", "Ru", "Ru", "Ru", "Ru", "Ru", "Ru", "Ru", "Ru", "Ru", "Ru", "Ru", "Ru", "Ru", "Ru", "Ru", "Ru", "Ru", "Ru", "Ru", "Ru", "Ru", "Ru", "Ru"], "cell": [[5.414, 0.0, 0.0], [2.707, 4.688662, 0.0], [-1.3535, 0.781444, 12.798]], "positions": [[-0.000439, 0.000253, 0.042309], [6.766283, 3.906421, 2.162329], [1.359191, 2.341045, 0.041221], [5.414082, 1.56434, 2.162329], [2.70723, 0.006624, 0.041428], [4.061304, 3.906754, 2.1613], [4.054879, 2.340819, 0.041428], [2.706952, 1.562915, 2.162424], [2.707105, 4.688601, 4.263346], [1.355314, 3.909798, 6.402106], [1.359578, 2.340822, 4.271297], [-0.001328, 1.560027, 6.402106], [5.413845, 4.695574, 4.272837], [4.058609, 3.90831, 6.401985], [4.054436, 2.341008, 4.272837], [2.7082, 1.562194, 6.404044], [2.706976, 4.688676, 8.499491], [1.353969, 3.903091, 10.622923], [1.35465, 2.343667, 8.493706], [0.003809, 1.564545, 10.622923], [5.41413, 4.68974, 8.50087], [4.059714, 3.907672, 10.610386], [4.059631, 2.343679, 8.50087], [2.70388, 1.564688, 10.623506]]}}, {"cell": "close-packed stack, one Re in layer 2 from a fault", "k_mesh": [17, 17, 6], "energy_eV": -146366.1860533988, "stress_GPa": [[0.5566, 0.0002, 0.0058], [0.0002, 0.5568, -0.0034], [0.0058, -0.0034, -4.7497]], "total_site_moment_bohr_magnetons": 0.0, "start_made_by": "the ideal lattice", "start_angstrom": {"symbols": ["Ru", "Re", "Ru", "Ru", "Ru", "Ru", "Ru", "Ru", "Ru", "Ru", "Ru", "Ru", "Ru", "Ru", "Ru", "Ru", "Ru", "Ru", "Ru", "Ru", "Ru", "Ru", "Ru", "Ru"], "cell": [[5.414, 0.0, 0.0], [2.707, 4.688662, 0.0], [-1.3535, 0.781444, 12.798]], "positions": [[0.0, 0.0, 0.0], [6.7675, 3.907218, 2.133], [1.3535, 2.344331, 0.0], [5.414, 1.562887, 2.133], [2.707, 0.0, 0.0], [4.0605, 3.907218, 2.133], [4.0605, 2.344331, 0.0], [2.707, 1.562887, 2.133], [2.707, 4.688662, 4.266], [1.3535, 3.907218, 6.399], [1.3535, 2.344331, 4.266], [-0.0, 1.562887, 6.399], [5.414, 4.688662, 4.266], [4.0605, 3.907218, 6.399], [4.0605, 2.344331, 4.266], [2.707, 1.562887, 6.399], [2.707, 4.688662, 8.532], [1.3535, 3.907218, 10.665], [1.3535, 2.344331, 8.532], [-0.0, 1.562887, 10.665], [5.414, 4.688662, 8.532], [4.0605, 3.907218, 10.665], [4.0605, 2.344331, 8.532], [2.707, 1.562887, 10.665]]}, "relaxed_by_dft_angstrom": {"symbols": ["Ru", "Re", "Ru", "Ru", "Ru", "Ru", "Ru", "Ru", "Ru", "Ru", "Ru", "Ru", "Ru", "Ru", "Ru", "Ru", "Ru", "Ru", "Ru", "Ru", "Ru", "Ru", "Ru", "Ru"], "cell": [[5.414, 0.0, 0.0], [2.707, 4.688662, 0.0], [-1.3535, 0.781444, 12.798]], "positions": [[0.000209, 0.00273, 0.048205], [6.767479, 3.90723, 2.155116], [1.35124, 2.342784, 0.048205], [5.403066, 1.5692, 2.158997], [2.707012, -7e-06, 0.047267], [4.060515, 3.894336, 2.159784], [4.062377, 2.343247, 0.030834], [2.718164, 1.569315, 2.159784], [2.709977, 4.690171, 4.262263], [1.353621, 3.907149, 6.398674], [1.353681, 2.340998, 4.262263], [-0.005867, 1.566274, 6.411408], [5.410843, 4.690485, 4.262248], [4.060281, 3.900165, 6.411776], [4.060733, 2.344196, 4.27026], [2.712999, 1.566603, 6.411776], [2.706032, 4.688572, 8.506279], [1.353201, 3.907391, 10.611101], [1.353094, 2.345214, 8.506279], [-0.00133, 1.563655, 10.607668], [5.4149, 4.688142, 8.504767], [4.060904, 3.906194, 10.618603], [4.06078, 2.344169, 8.507839], [2.70809, 1.563049, 10.618603]]}}, {"cell": "close-packed stack, one Re in layer 3 from a fault", "k_mesh": [17, 17, 6], "energy_eV": -146366.16546911353, "stress_GPa": [[0.7939, 0.0023, 0.0006], [0.0023, 0.7966, -0.0004], [0.0006, -0.0004, -4.8722]], "total_site_moment_bohr_magnetons": 0.0, "start_made_by": "the ideal lattice", "start_angstrom": {"symbols": ["Ru", "Ru", "Ru", "Ru", "Ru", "Ru", "Ru", "Ru", "Re", "Ru", "Ru", "Ru", "Ru", "Ru", "Ru", "Ru", "Ru", "Ru", "Ru", "Ru", "Ru", "Ru", "Ru", "Ru"], "cell": [[5.414, 0.0, 0.0], [2.707, 4.688662, 0.0], [-1.3535, 0.781444, 12.798]], "positions": [[0.0, 0.0, 0.0], [6.7675, 3.907218, 2.133], [1.3535, 2.344331, 0.0], [5.414, 1.562887, 2.133], [2.707, 0.0, 0.0], [4.0605, 3.907218, 2.133], [4.0605, 2.344331, 0.0], [2.707, 1.562887, 2.133], [2.707, 4.688662, 4.266], [1.3535, 3.907218, 6.399], [1.3535, 2.344331, 4.266], [-0.0, 1.562887, 6.399], [5.414, 4.688662, 4.266], [4.0605, 3.907218, 6.399], [4.0605, 2.344331, 4.266], [2.707, 1.562887, 6.399], [2.707, 4.688662, 8.532], [1.3535, 3.907218, 10.665], [1.3535, 2.344331, 8.532], [-0.0, 1.562887, 10.665], [5.414, 4.688662, 8.532], [4.0605, 3.907218, 10.665], [4.0605, 2.344331, 8.532], [2.707, 1.562887, 10.665]]}, "relaxed_by_dft_angstrom": {"symbols": ["Ru", "Ru", "Ru", "Ru", "Ru", "Ru", "Ru", "Ru", "Re", "Ru", "Ru", "Ru", "Ru", "Ru", "Ru", "Ru", "Ru", "Ru", "Ru", "Ru", "Ru", "Ru", "Ru", "Ru"], "cell": [[5.414, 0.0, 0.0], [2.707, 4.688662, 0.0], [-1.3535, 0.781444, 12.798]], "positions": [[0.00036, -0.000208, 0.055586], [6.760588, 3.903451, 2.161263], [1.358901, 2.341213, 0.030189], [5.413807, 1.570757, 2.161263], [2.706586, 0.005261, 0.030978], [4.067558, 3.903143, 2.160327], [4.055736, 2.342058, 0.030978], [2.707272, 1.56273, 2.150139], [2.707191, 4.688552, 4.254278], [1.350271, 3.905538, 6.401732], [1.36622, 2.336987, 4.266611], [-0.000159, 1.566524, 6.401732], [5.413874, 4.70342, 4.266689], [4.063775, 3.905327, 6.400383], [4.047656, 2.33706, 4.266689], [2.70704, 1.562864, 6.41105], [2.706525, 4.688936, 8.501902], [1.352276, 3.910479, 10.623498], [1.356897, 2.34237, 8.513796], [-0.003436, 1.562317, 10.623498], [5.414402, 4.693094, 8.511439], [4.061346, 3.90673, 10.620467], [4.056862, 2.341767, 8.511439], [2.710453, 1.560894, 10.624074]]}}], "run_times": ["r²SCAN lattice constants in the DFT code (2 atoms): 54 s on 16 vCPUs (Intel Xeon).", "r²SCAN equation of state in the DFT code (2 atoms): 19 s on 16 vCPUs (AMD EPYC).", "vibrations with the learned potential PET-OMat (96 atoms): 56 s on 16 vCPUs (AMD EPYC).", "search for sites, and vibrations, with the learned potential PET-OMat (96 atoms): 50 s on 16 vCPUs (Intel Xeon).", "r²SCAN relaxation, 4 runs (24 to 96 atoms): 39 to 299 s each on 16 vCPUs (AMD EPYC, Intel Xeon).", "r²SCAN relaxation, 4 runs (24 atoms): 171 to 341 s each on 60 vCPUs (AMD EPYC).", "search for states of lower symmetry with the learned potential PET-OMat (24 atoms): 15 s on 16 vCPUs (Intel Xeon)."]}